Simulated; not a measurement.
{"formula": "MgV2O2(BO3)", "space_group": "Pbam", "property": "Bader charges", "method": {"name": "r²SCAN+U (U = 1 eV on V), with Bader's analysis of the density", "program": "our DFT code", "known_error": "In our tests on over 100 crystals, our DFT code's and VASP's mean charges of an element differed by 0.01 e in the median, and by about 0.3 e at most, in perchlorates, where our DFT code's match a calculation with all the electrons."}, "notes": ["Sites are numbered by element in the order of the structure's list, and are given only where an element's atoms differ by 0.05 e or more.", "A Bader charge is not an oxidation state: in a salt it's usually smaller, and in an alloy it also counts how the atoms share the space.", "Our own script averages the atoms' charges, and gives any maximum of the density on a bond between two like atoms of a non-metal or metalloid to those atoms.", "The remaining notes are on the crystal's structure and ground state.", "In our tests on oxides, the gap in r²SCAN with a U missed measured ones by 0.5 eV on average, and was about as often too wide as too narrow.", "r²SCAN+U can choose the wrong magnetic order, or give one to a crystal that really has none."], "caution": "The crystal's structure or ground state is in some doubt; see the notes after the results.", "structure": {"cell": {"a": 9.303, "b": 12.415, "c": 3.015}, "sites": [["Mg", "4g", 0.0019, 0.2785, 0], ["V", "2a", 0, 0, 0], ["V", "2d", 0, 0.5, 0.5], ["V", "4h", 0.2434, 0.1128, 0.5], ["B", "4h", 0.2269, 0.858, 0.5], ["O", "4g", 0.1116, 0.1436, 0], ["O", "4g", 0.1128, 0.5783, 0], ["O", "4h", 0.1249, 0.3554, 0.5], ["O", "4h", 0.1487, 0.7634, 0.5], ["O", "4h", 0.1547, 0.9556, 0.5]], "relaxed_in": "r²SCAN+U (U = 1 eV on V)", "starting_structure": "a guess, made by putting other elements into another crystal's structure, and relaxing or resizing it with learned potentials"}, "values": {"mean_charges_e": {"Mg": 1.76, "V": 1.73, "B": 2.41, "O": -1.53}, "charges_of_unlike_sites_e": {"V1": 1.58, "V2": 1.65, "V3": 1.86, "O1": -1.4, "O2": -1.43, "O3": -1.63, "O4": -1.62, "O5": -1.55}, "mean_basin_volumes_Å3": {"Mg": 4.6, "V": 8.7, "B": 1.5, "O": 12.7}}, "ground_state": {"method": "r²SCAN+U", "program": "our DFT code", "energy_above_hull_meV_per_atom": 0, "magnetic_order": "antiferromagnetic"}, "notes_on_the_results": {"notes": ["The remaining notes are on the crystal's structure and ground state.", "In its magnetic order, a distortion shifts atoms by up to 0.09 Å, which is averaged out in the structure that is given."]}, "run_times": {"this_property": ["Our DFT code, r²SCAN+U single point with Bader charges (72 atoms, 60 k-points, spin-polarised): 5.9 min on 16 vCPUs (AMD EPYC)."]}}